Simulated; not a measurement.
{"formula": "CdZn2O3", "space_group": "Cc", "property": "refractive index and optical absorption", "method": {"name": "r²SCAN by independent particles, moved to HSE06's gap, without excitons, local fields, phonons or spin–orbit coupling", "program": "dft", "known_error": "In our tests on 54 crystals with direct gaps over 1.2 eV, it missed the refractive index measured below the gap by 3% on average, while Abbe numbers were about a quarter too high, and absorption near the edge was often only half the measured."}, "notes": ["The onsets share the error of HSE06's gap. In our tests on 31 oxides and halides of Zn, Cd, Ga, In, Ge, Sn or Sb, HSE06's gap was nearly always narrower than the measured one, by 0.55 eV on average.", "The remaining notes are on the crystal's structure and ground state.", "The gap of an oxide of Zn, Cd, In or tetravalent Sn in r²SCAN is often half the real one."], "caution": "Some of these results are doubtful; see the notes after them.", "structure": {"cell": {"a": 5.762, "b": 10.077, "c": 5.715, "beta": 108.59}, "sites": [["Cd", "4a", 0, 0.0877, 0], ["Zn", "4a", 0.0005, 0.4177, 0.0065], ["Zn", "4a", 0.0016, 0.2558, 0.5078], ["O", "4a", 0.0988, 0.4189, 0.3712], ["O", "4a", 0.1405, 0.2671, 0.8738], ["O", "4a", 0.143, 0.0985, 0.4027]], "relaxed_in": "r²SCAN", "starting_structure": "a calculated one from the Alexandria database"}, "values": {"refractive_index_at_long_wavelengths": 2.11, "electronic_permittivity": 4.44, "refractive_index_at_589_nm": 2.29, "refractive_index_at_589_nm_by_polarisation": {"at 28° from c": 2.29, "at 47° from a": 2.29, "along b": 2.3}, "birefringence_at_long_wavelengths": 0.018, "birefringence_at_589_nm": 0.013, "abbe_number": null, "onset_of_direct_absorption_at_1_per_μm_eV": 1.73, "onset_above_band_gap_eV": 0.01, "onset_of_direct_absorption_at_10_per_μm_eV": 2.25, "direct_absorption_at_589_nm_per_μm": 8.9, "efficiency_of_an_ideal_solar_cell_0.5_μm_thick_by_direct_absorption_percent": 28.2}, "ground_state": {"method": "r²SCAN", "program": "dft", "energy_above_hull_meV_per_atom": 47, "magnetic_order": "none"}, "notes_on_the_results": {"notes": ["Every transition is moved up by 1.15 eV, which makes the least direct gap 1.72 eV, as in HSE06. That is also its band gap.", "The transition across r²SCAN's least direct gap, at Γ, is allowed: its Kane energy 2|p|²/m is 4.3 eV, as a mean over polarisations. That is summed over the 3 transitions within about 0.03 eV of the lowest.", "The polarisations' onsets lie close together: their spread, from where one reaches 1 per μm to where all do, is 0.02 eV.", "Up to 9 eV, the mean ε₂, smoothed, has a peak of 1.9 at 2.3 eV.", "Light of 589 nm lies above the direct gap, so the index there is the real part of a complex one, which we haven't tested and which can change fast with the wavelength. The mean index doesn't rise from 656 nm to 486, where it is 2.43 and 2.12, so it has no Abbe number.", "Sunlight (AM1.5G) offers 21.8 mA/cm² above the band gap of 1.72 eV, of which a film 500 nm thick on a mirror, with no reflection at its front, absorbs 21.5. With only the radiative loss of a perfect absorber with that gap, a film's efficiency would be 28.2%. That is as uncertain as the absorption near the edge.", "The shift exceeds the gap that it corrects, so the strength of the absorption near the edge is uncertain."]}, "run_times": {"this_property": ["HSE06 single point (12 atoms, 5×5×5 k-mesh): 63 s on 16 vCPUs (AMD EPYC).", "r²SCAN single point with independent-particle optics, 2 runs (12 atoms, 6×6×6 k-mesh): 34 s (1 k-point for the optics, 16 empty bands) and 16 min (35 empty bands) on 4 vCPUs (AMD EPYC).", "Together these used 82 vCPU-minutes."]}}